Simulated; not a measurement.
{"formula": "Nb3S5", "space_group": "P1", "property": "Seebeck coefficient against doping and temperature", "of": {"carriers": "electrons"}, "method": {"name": "Boltzmann equation at a constant relaxation time, on r²SCAN's bands with spin–orbit coupling", "program": "The DFT code and BoltzTraP2 26.3.1", "known_error": "In our tests on six undoped semimetals at 300 K, it had the wrong sign in four, and missed the measured coefficients by 9 to 177 μV/K. In later tests with the DFT code on ScAs and WSi₂, whose bands overlap by over 1 eV, it had the right signs, and missed their small coefficients by up to 7 μV/K. In our tests on 18 doped crystals with gaps under 1 eV in r²SCAN, it missed 76 measured coefficients by 24 μV/K in the median, and nine in ten by under 100."}, "notes": ["BoltzTraP2 interpolated the bands from 480 k-points that symmetry leaves distinct, and misses further points near the edges by about 1 meV.", "Each mass is that of one parabolic band with as many electrons and the same conductivity or Seebeck coefficient. Those are of the electrons alone, and count the undoped crystal's own among them.", "The values without an axis are for grains of all orientations side by side. In so low a symmetry the axes are the conductivity's principal ones, which are found anew at each doping and temperature.", "While one sign of carrier conducts, the coefficient depends on how the relaxation time changes with energy, and not on its length. The second set of values has scattering in proportion to the density of states, which in doped crystals missed measurements by more, nearly always falling short, and sometimes had the wrong sign. Among undoped semimetals it had the measured sign in CoSi, NbP, NbAs, TaAs and ScAs, but on r²SCAN's bands not in Fe₂VAl.", "Doping only moves the Fermi level in the static crystal's bands, which is crude at 10²¹ per cm³. Phonon drag and polarons are left out, and whether the crystal can be so doped or so heated isn't calculated."], "caution": "Some of these results are doubtful; see the notes after them.", "values": {"net_doping_per_cm3": [1e+18, 1e+19, 1e+20, 1e+21], "seebeck_coefficient_microvolt_per_K": {"300 K": [29, 25, -6, -39], "600 K": [64, 64, 55, -16], "900 K": [77, 77, 74, 31]}, "seebeck_coefficient_with_scattering_by_density_of_states_microvolt_per_K": {"300 K": [100, 101, 113, 88], "600 K": [85, 86, 98, 151], "900 K": [66, 67, 75, 129]}, "seebeck_coefficient_by_axis_microvolt_per_K": {"best conducting": {"300 K": [45, 42, 5, -35], "600 K": [64, 63, 58, -5], "900 K": [80, 80, 77, 44]}, "second": {"300 K": [35, 32, 16, -52], "600 K": [78, 77, 72, -16], "900 K": [84, 84, 86, 56]}, "third": {"300 K": [-41, -47, -81, -26], "600 K": [35, 32, 9, -35], "900 K": [53, 52, 43, -30]}}, "conductivity_over_relaxation_time_1e18_per_ohm_m_s": {"300 K": [5.1, 5.1, 4.9, 8.4], "600 K": [8.8, 8.7, 8.1, 7.6], "900 K": [12, 12, 12, 8.9]}, "conductivity_over_relaxation_time_by_axis_1e18_per_ohm_m_s": {"best conducting": {"300 K": [7.3, 7.2, 6.7, 12], "600 K": [12, 12, 11, 9.8], "900 K": [16, 16, 15, 11]}, "second": {"300 K": [5.8, 5.7, 5.4, 8.7], "600 K": [10, 10, 9.3, 7.6], "900 K": [14, 14, 13, 9.5]}, "third": {"300 K": [2.2, 2.2, 2.6, 4.7], "600 K": [4.3, 4.3, 4.1, 5.3], "900 K": [6.5, 6.5, 6.3, 6.2]}}, "undoped_seebeck_coefficient_microvolt_per_K": {"300 K": 29, "600 K": 64, "900 K": 77}, "undoped_seebeck_coefficient_with_scattering_by_density_of_states_microvolt_per_K": {"300 K": 99, "600 K": 85, "900 K": 66}, "undoped_seebeck_coefficient_by_axis_microvolt_per_K": {"best conducting": {"300 K": 45, "600 K": 64, "900 K": 80}, "second": {"300 K": 35, "600 K": 78, "900 K": 84}, "third": {"300 K": -40, "600 K": 35, "900 K": 53}}, "undoped_conductivity_over_relaxation_time_1e18_per_ohm_m_s": {"300 K": 5.1, "600 K": 8.8, "900 K": 12}, "undoped_conductivity_over_relaxation_time_by_axis_1e18_per_ohm_m_s": {"best conducting": {"300 K": 7.4, "600 K": 12, "900 K": 16}, "second": {"300 K": 5.8, "600 K": 10, "900 K": 14}, "third": {"300 K": 2.2, "600 K": 4.3, "900 K": 6.5}}, "undoped_carriers_of_each_sign_per_cm3": {"300 K": 8.1e+19, "600 K": 1.8e+20, "900 K": 3.1e+20}, "fermi_level_above_the_conduction_band_bottom_eV": {"300 K": [0.01, 0.02, 0.03, 0.11], "600 K": [-0.03, -0.03, -0.01, 0.08], "900 K": [-0.07, -0.07, -0.05, 0.05]}, "conductivity_mass_in_electron_masses": {"300 K": [1.8, 1.8, 2.0, 3.5], "600 K": [3.8, 3.8, 3.9, 5.4], "900 K": [6.0, 6.0, 6.1, 7.3]}, "seebeck_mass_in_electron_masses": {"300 K": [2.3, 2.3, 2.4, 1.9], "600 K": [2.3, 2.3, 2.3, 2.0], "900 K": [2.1, 2.1, 2.1, 2.0]}, "highest_power_factor_over_relaxation_time_1e10_W_per_m_K2_s": {"300 K": 2.0, "600 K": 0.19}, "doping_at_that_power_factor_per_cm3": {"300 K": 5e+20, "600 K": 1e+21}, "seebeck_coefficient_at_that_power_factor_microvolt_per_K": {"300 K": -55, "600 K": -16}, "overlap_of_these_bands_eV": 0.09}, "structure": {"cell": {"a": 7.903, "b": 8.895, "c": 9.233, "alpha": 93.97, "beta": 94.82, "gamma": 113.5}, "sites": [["Nb", "1a", 0, 0, 0], ["Nb", "1a", 0.0322, 0.8972, 0.5028], ["Nb", "1a", 0.1424, 0.3089, 0.6033], ["Nb", "1a", 0.234, 0.7053, 0.7025], ["Nb", "1a", 0.3404, 0.1043, 0.8012], ["Nb", "1a", 0.4364, 0.5033, 0.895], ["Nb", "1a", 0.5451, 0.9084, 0.002], ["Nb", "1a", 0.5922, 0.3946, 0.5972], ["Nb", "1a", 0.6395, 0.3035, 0.1061], ["Nb", "1a", 0.7407, 0.7069, 0.2005], ["Nb", "1a", 0.84, 0.1035, 0.2998], ["Nb", "1a", 0.9358, 0.5041, 0.4033], ["S", "1a", 0.0061, 0.0543, 0.733], ["S", "1a", 0.0451, 0.9532, 0.2487], ["S", "1a", 0.1079, 0.4531, 0.8308], ["S", "1a", 0.1325, 0.3571, 0.3421], ["S", "1a", 0.2093, 0.8547, 0.9333], ["S", "1a", 0.2298, 0.7527, 0.443], ["S", "1a", 0.3051, 0.2537, 0.0304], ["S", "1a", 0.3254, 0.1427, 0.5353], ["S", "1a", 0.4135, 0.657, 0.1258], ["S", "1a", 0.431, 0.567, 0.6347], ["S", "1a", 0.5103, 0.0508, 0.2306], ["S", "1a", 0.5321, 0.9546, 0.7403], ["S", "1a", 0.6034, 0.453, 0.3316], ["S", "1a", 0.6414, 0.3543, 0.8482], ["S", "1a", 0.7054, 0.8526, 0.4263], ["S", "1a", 0.7324, 0.7477, 0.9322], ["S", "1a", 0.806, 0.2518, 0.5299], ["S", "1a", 0.8384, 0.1701, 0.0402], ["S", "1a", 0.8998, 0.6494, 0.6337], ["S", "1a", 0.934, 0.5557, 0.1444]], "relaxed_in": "r²SCAN", "starting_structure": "a calculated one from the Materials Project"}, "ground_state": {"method": "r²SCAN", "program": "dft", "energy_above_hull_meV_per_atom": 0, "magnetic_order": "none"}, "notes_on_the_results": {"notes": ["The undoped crystal's own electrons and holes change the coefficient by 10 μV/K or more up to 10²¹ per cm³ at 300 K, up to 10²¹ at 600 K and up to 10²¹ at 900 K, and the second set's often at heavier doping and lower temperature too. Those values, of which some even have their sign reversed, hang on the overlap, and on giving electrons and holes the same relaxation time. r²SCAN can close a real gap. HSE06 gives these bands no gap.", "The bands have an overlap of 0.09 eV, against an overlap of 0.07 eV without spin–orbit coupling. A narrow gap or an overlap can change much with the method, and these results with it.", "Within 0.3 eV of their bottom, the conduction bands have minima at a point near k = (−0.58, 0.31, 0.29) (2 valleys, in one spin–orbit branch), at a point near k = (−0.57, 0.31, 0.29) (2 valleys, in one spin–orbit branch, 0.03 eV higher), at a point near k = (0.13, 0.1, −0.35) (2 valleys, in one spin–orbit branch, 0.06 eV higher), at the zone-boundary point k = (0, 0, 0.5) (one valley, in one spin–orbit branch, 0.09 eV higher) and further off at other points. Here k is in the reciprocal axes of the conventional cell. Valleys with a barrier of under 15 meV between them count as one. Where the coupling parts the spins, a valley that is named for a point may lie beside it.", "If the real crystal has a gap, even HSE06 may leave it too narrow or closed, since the structure was relaxed without one, which can move the bonds that set it.", "The undoped values hang on the overlap, and the coefficient above all on the assumption that electrons and holes have the same relaxation time.", "The highest power factor is sought among the dopings of 10¹⁷ to 10²¹ per cm³ that give the coefficient the carriers' own sign, and leave the Fermi level within 0.5 eV of the overlap. At 600 K it is still rising at one of those limits. At 900 K there is no such doping. At 300 and 600 K its coefficient is under 100 μV/K in size, so the carriers' own conduction of heat would leave a poor thermoelectric.", "The remaining notes are on the crystal's structure and ground state.", "The ground state's bands, in r²SCAN, touch or overlap only slightly, and that functional can close a real gap."]}, "run_times": {"this_property": ["r²SCAN+SOC single point with band energies, 5 runs (32 atoms, 120 k-points): from 4.9 min (bands at 132 k-points) to 13 min (bands at 109 k-points) on 16 vCPUs, summing to 43 min.", "BoltzTraP2, band interpolation and Boltzmann transport (32 atoms, 34 bands, 480 irreducible k-points): 10 s on 4 vCPUs (AMD EPYC).", "BoltzTraP2, band interpolation and search for valleys (32 atoms, 34 bands, 480 irreducible k-points): 4 s on 4 vCPUs (AMD EPYC).", "Together these used 11 vCPU-hours."]}}